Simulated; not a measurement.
{"formula": "CaMoO4", "space_group": "I4_1/a", "property": "point defect", "of": {"defect": "La on Ca's site"}, "method": {"name": "r²SCAN supercell at one k-point, searched from several starting structures in PBEsol, corrected for its size, and set against HSE06's band edges, with the energies of the states that are stable or nearly so from a larger supercell of 144 atoms", "program": "VASP 6.6.1, with our DFT code for the band edges and the permittivity, and pydefect 0.10.1 for the correction", "known_error": "Twenty donors' levels were 0.15 eV from measured ones on average, but the seven deeper than 0.1 eV were 0.4 off and the worst 1.4; formation energies were 0.5 eV off for Schottky and Frenkel pairs, nearly all in halides, and a like calculation of neutral oxygen vacancies was 0.8 eV off; those tests had no larger supercell."}, "notes": ["Charges from +1 to −1 were calculated, in a supercell of 60 atoms whose images lie 10.0 Å apart. There, at one mean-value k-point, away from Γ, VASP relaxed ten defect structures with PBEsol, and then, with r²SCAN, the best at each charge that the defect held. A relaxation stops, often at its first step in the second functional, once it is predicted to gain under 4 meV more in the first or 8 meV in the second, and that gain is counted. One that runs out of steps may have up to 50 meV left. The size correction (after Kumagai and Oba) uses a static permittivity of 9.5 to 11.6 by axis.", "Only the nearest neighbours are listed, so longer bonds may be left out. In such a compound of Mo, HSE06's gap may be too wide as well as too narrow, and the levels' depths err with it. The edges' error also passes into the formation energies of charged states, and of those with a shallow or localised carrier.", "The remaining notes are on the crystal's structure and ground state.", "In a wide-gap oxide of Ti, V, Nb, Ta, Mo or W, the gap in r²SCAN is typically 0 to 15% below the measured edge of absorption, by our tests."], "caution": "Some of these results are doubtful; see the notes after them.", "structure": {"origin_choice": 2, "cell": {"a": 5.226, "c": 11.382}, "sites": [["Ca", "4a", 0, 0.25, 0.125], ["Mo", "4b", 0, 0.25, 0.625], ["O", "16f", 0.1505, 0.0075, 0.7098]], "relaxed_in": "r²SCAN", "starting_structure": "a measured one from the Crystallography Open Database"}, "values": {"host_band_gap_eV": 4.88, "stable_charges": [1, 0], "further_charges_may_be_stable": true, "transition_levels": [{"charges": "+1/0", "above_valence_band_eV": 3.78, "below_conduction_band_eV": 1.1, "kind": "electron localised at the defect"}], "formation_energy_with_fermi_level_at_valence_band_top_eV": {"+1": -3.75, "0": 0.03}, "formation_energy_with_fermi_level_in_mid_gap_eV": -1.31, "growth_for_these_energies": {"favours_the_defect": "most", "chemical_potentials_from_elements_at_0_K_eV": {"La": -5.41, "Ca": -4.46}, "in_equilibrium_with": ["solid MoO₂ from the Materials Project", "solid La₂MoO₆ from the Materials Project"]}, "unpaired_electrons": {"+1": 0, "0": 1}, "capture_of_a_carrier": {"charge_before": 0, "captures": "hole", "zero_phonon_line_eV": 3.78, "relaxation_energy_eV": 0.91, "mean_phonon_energy_meV": 85, "huang_rhys_factor": 10.7, "classical_barrier_to_nonradiative_capture_eV": 2.28, "emission_peak_if_radiative_eV": 2.88, "emission_width_at_300_K_eV": 0.68}}, "ground_state": {"method": "r²SCAN", "program": "our DFT code", "energy_above_hull_meV_per_atom": 0, "magnetic_order": "none"}, "notes_on_the_results": {"notes": ["Aligned by the mean electrostatic potential, HSE06's valence-band top lies 0.70 eV below r²SCAN's, and its conduction-band bottom 0.38 eV above r²SCAN's, whose gap is 3.80 eV with the supercell's settings. Unless it is said below, a deep level stays put while those edges move, so its depth changes by that edge's shift.", "With r²SCAN, VASP also relaxed the states that are stable or nearly so in a larger supercell, of 144 atoms whose images lie 12.5 Å apart, and corrected them likewise. That changed their energies by +0.02 eV at +1 and 0.00 eV at 0 with the electron trapped. The results include those changes, while the structures, the relaxation that follows a capture and any other state's energy are the first cell's. Counting from the valence-band top, the first cell alone gave (+1/0) at 3.81 eV.", "At the level (+1/0) the electron is localised on a single Mo (one with 4 O neighbours). Its energy is taken from the orbital that it fills, in the distorted cell with that orbital empty, since r²SCAN would spread it out, and moves with the conduction-band bottom from r²SCAN to HSE06. It isn't known whether the defect can turn negative, since no starting structure put a second electron into the first one's distortion.", "At a charge of +1, it has 8 O at 2.47 Å, where Ca had 8 O at 2.45 Å. At a charge of 0 the defect has the localised electron. 69% of its orbital is on one Mo, with 14% in all on two O nearby. The Mo's 4 bonds to O, of 1.77 Å, lengthen by 0.06 Å.", "At a charge of 0 the defect can capture a hole from the valence-band top, which frees 3.78 eV. The atoms then move, by 1.5 amu^½ Å in mass-weighted distance, and give 0.91 eV to phonons, so the emission peaks at 2.88 eV. Of that relaxation, 0.31 eV is the correction for the cell's size, mostly for the ions' polarisation beyond it. The motion and its forces are only those within the cell. By the forces that set off that motion, the phonons' mean energy is 85 meV, and so the Huang–Rhys factor is 11. That makes the band 0.65 eV wide at half its height in the cold, and 0.68 eV at 300 K. The two states' parabolas cross 2.3 eV up, which is the classical barrier to capture without light. Any error in HSE06's gap passes into these energies. Stiff modes rule the phonons' mean energy, so the Huang–Rhys factor is a lower bound. The hole is taken from its band's edge, though by this method it first traps itself in this crystal, by 0.41 eV, which would lower the zero-phonon line by as much. In our tests in GaN, this method's emission peaks were 0.15 to 0.9 eV too low.", "Where La has a partly filled d or f shell, its levels are less sure, since r²SCAN misplaces such a shell. At a charge of −1 the extra electrons spread widely from each of the search's usual starting structures that settled in PBEsol, whose conduction band lies too low. So four distorted starting structures were relaxed again at a k-point where that band lies 0.17 eV higher. None gave a settled structure with those electrons localised in the gap. A DX centre isn't ruled out.", "By this method an electron also traps itself in the perfect crystal, by 0.70 eV, so no more than the rest of its depth binds it to the defect.", "O₂ is taken as no richer than at 1000 K and 1 bar, and all else is at 0 K. With the Fermi level less than 3.75 eV above the valence-band top its energy is below zero, so it would form until it had pushed the Fermi level back.", "The remaining notes are on the crystal's structure and ground state.", "Learned potentials relaxed some other structures of this formula and put them higher, and DFT didn't calculate them, so one may still be lower."]}, "run_times": {"this_property": ["Our DFT code, r²SCAN single point (12 atoms, 75 k-points): 8 s on 4 vCPUs (AMD EPYC).", "Our DFT code, HSE06 single point with band energies (12 atoms, 32 k-points, bands at 2 k-points): 21 s on 16 vCPUs (AMD EPYC).", "Our DFT code, r²SCAN single point with band energies (12 atoms, 128 k-points, bands at 4 k-points): 6 s on 4 vCPUs (AMD EPYC).", "Our DFT code, r²SCAN DFPT Γ-point phonons, permittivity and Born charges with their ground state (12 atoms, 75 k-points, further k-points of its own for the field's response): 16 s on 16 vCPUs (AMD EPYC).", "pydefect, finite-size charge corrections, 16 runs: 2 to 3 s each on 4 vCPUs, summing to 36 s.", "Its runs, timed or not, include those on the perfect crystal, and any on an element, but not those behind its hull of competing phases."]}}